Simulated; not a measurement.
{"formula": "La2Rh4ZnSi3", "space_group": "P-4m2", "property": "plasma frequency and Fermi velocity", "method": {"name": "r²SCAN", "program": "The DFT code and BoltzTraP2 26.3.1", "known_error": "In our tests on 28 metals, its plasma frequencies missed the measured ones by 13% in the median and were mostly too high, most of all in the magnets Fe and FeSn, at 1.7 and 2.6 times the measured."}, "notes": ["BoltzTraP2 interpolated the bands from 720 irreducible k-points. The sums over the Fermi surface are at 300 K, without spin–orbit coupling. The plasma frequency is Drude's, unscreened. All electrons are taken to have one mean free path λ, which isn't calculated. Correlations that make electrons heavier are left out."], "structure": {"cell": {"a": 4.203, "c": 10.022}, "sites": [["La", "2g", 0, 0.5, 0.2544], ["Rh", "1a", 0, 0, 0], ["Rh", "1b", 0.5, 0.5, 0], ["Rh", "2g", 0, 0.5, 0.6344], ["Zn", "1c", 0.5, 0.5, 0.5], ["Si", "1d", 0, 0, 0.5], ["Si", "2g", 0, 0.5, 0.8768]], "relaxed_in": "r²SCAN", "starting_structure": "a calculated one from the Alexandria database"}, "values": {"plasma_frequency_eV": 3.65, "rms_fermi_velocity_1e5_m_per_s": 3.67, "resistivity_times_mean_free_path_1e-16_ohm_m2": 15.1, "lowest_plasma_frequency_eV": 2.32, "highest_plasma_frequency_eV": 4.16, "resistivity_times_mean_free_path_along_best_axis_1e-16_ohm_m2": 11.8, "resistivity_times_mean_free_path_along_worst_axis_1e-16_ohm_m2": 35.0}, "ground_state": {"method": "r²SCAN", "program": "dft", "energy_above_hull_meV_per_atom": 38, "magnetic_order": "none"}, "notes_on_the_results": {"notes": ["The plasma frequency is 4.16 eV in the ab plane and 2.32 along c, with a root mean square of 3.65. On their own k-mesh, these sums have 0.67 states per eV and atom at the Fermi level.", "The resistivity times λ is 11.8 × 10⁻¹⁶ Ω m² in the ab plane and 35.0 along c, with a harmonic mean of 15.1."]}, "run_times": {"this_property": ["r²SCAN single point with band energies (10 atoms, 256 k-points, bands at 50 k-points): 40 s on 4 vCPUs (Intel Xeon).", "r²SCAN single point with band energies, 6 runs (10 atoms, 256 k-points): from 14 s (bands at 126 k-points) to 29 s (bands at 320 k-points) on 16 vCPUs (AMD EPYC), summing to 2.2 min.", "BoltzTraP2, band interpolation and Boltzmann transport, 4 runs (10 atoms, 8 bands): from 4 s (126 irreducible k-points) to 8 s (720 irreducible k-points) on 4 vCPUs (AMD EPYC), summing to 22 s.", "Together these used 39 vCPU-minutes."]}}